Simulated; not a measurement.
{"formula": "W6Mn7", "space_group": "R-3m", "property": "relaxed structure and formation energy", "method": {"name": "r²SCAN", "program": "dft", "known_error": "On magnetic metals in our tests, it missed measured formation enthalpies by 0.08 eV per atom and volumes by 2% on average. Its competing phases and elements may have used any of our builds. Put on one zero, their energies agreed within 0.13 meV per atom in nine of ten, but about one magnetic run in fifty ended in another state."}, "notes": ["A learned potential took the relaxation's first steps, and DFT finished it. No distortion of lower symmetry was looked for, except any that an order of spins or orbitals brings, so the crystal may be unstable against one.", "The values with spin–orbit coupling rest on a further run, with no atom moved and the spins started along c. All the others leave it out.", "The hull is built from a list of measured and predicted phases of these elements, in the same method. Most of those were relaxed by a learned potential and then loosely by DFT, which in a few left the potential's cell as it was.", "In our tests the cohesive energies of 22 transition metals missed by 0.4 eV per atom on average, and a compound carries its elements' errors in proportion.", "The states at the Fermi level are averaged over about 0.1 eV.", "A label such as W1 counts that element's sites, in the structure's order.", "The formation energy is relative to bcc W and antiferromagnetic δ-Mn (lower in r²SCAN than its usual form).", "Our list of phases has no other structure of this formula, so none was compared.", "r²SCAN can give a metal moments that are too large, or that the real one lacks, and can choose the wrong order."], "caution": "Some of these results are doubtful; see the notes after them.", "structure": {"cell": {"a": 4.844, "c": 26.337}, "sites": [["W", "6c", 0, 0, 0.1635], ["W", "6c", 0, 0, 0.3518], ["W", "6c", 0, 0, 0.452], ["Mn", "3a", 0, 0, 0], ["Mn", "18h", 0.1616, 0.8384, 0.7426]], "relaxed_in": "r²SCAN", "before_relaxation": {"source": "a guess, made by putting other elements into another crystal's structure, and relaxing or resizing it with learned potentials", "space_group": "R-3m", "cell": {"a": 4.798, "c": 26.198}, "sites": [["W", "6c", 0, 0, 0.1663], ["W", "6c", 0, 0, 0.3488], ["W", "6c", 0, 0, 0.4516], ["Mn", "3a", 0, 0, 0], ["Mn", "18h", 0.1654, 0.8346, 0.7424]]}}, "values": {"formation_energy_eV_per_atom": 0.101, "energy_above_hull_meV_per_atom": 101, "cohesive_energy_eV_per_atom": 5.31, "band_gap_eV": 0.0, "states_at_fermi_level_per_eV_per_atom": 0.7, "unenhanced_sommerfeld_coefficient_mJ_per_K2_per_mol_of_atoms": 1.65, "density_g_per_cm3": 13.84, "volume_Å3_per_atom": 13.72, "magnetic_order": "antiferromagnetic", "kind_of_order_is_decided_in_this_method": true, "net_moment_μB_per_formula_unit": 0.0, "formation_energy_with_spin_orbit_eV_per_atom": 0.106, "band_gap_with_spin_orbit_eV": 0.0, "states_at_fermi_level_with_spin_orbit_per_eV_per_atom": 0.71, "dimensions_of_bonding": 3, "is_polar": false, "nearest_neighbours_Å": {"Mn–Mn": 2.35, "W–W": 2.53, "W–Mn": 2.67}, "neighbours": {"W1": "6 Mn (3 at 2.72 and 3 at 2.82 Å) and 9 W (3 at 2.80, 3 at 3.04 and 3 at 3.10 Å)", "W2": "4 W (1 at 2.64 and 3 at 2.96 Å) and 12 Mn (3 at 2.83, 3 at 2.84 and 6 at 2.86 Å)", "W3": "8 W (2 at 2.53 to 2.64 and 6 at 3.04 to 3.10 Å) and 6 Mn at 2.67 Å", "Mn1": "6 Mn at 2.46 Å and 6 W at 2.84 Å [icosahedron]", "Mn2": "5 Mn (2 at 2.35, 1 at 2.46 and 2 at 2.50 Å) and 7 W at 2.67 to 2.86 Å [icosahedron]"}, "lowest_mixture_of_other_formulas": [{"formula": "Mn", "share_of_atoms": 0.538}, {"formula": "W", "share_of_atoms": 0.462}], "energy_above_that_mixture_meV_per_atom": 101}, "notes_on_the_results": {"notes": ["The relaxed crystal is itself among the listed phases, one built by analogy with a form of W₆Fe₇.", "In its magnetic order, a distortion strains the crystal by up to 0.5% and shifts atoms by up to 0.05 Å, which is averaged out in the structure that is given."]}, "run_times": {"relaxation_and_ground_state": ["The learned potential PET-OMat, first guess at the structure, which DFT may not use (13 atoms): 10 s on 4 vCPUs (AMD EPYC).", "r²SCAN single point, 2 runs (13 atoms, spin-polarised): 1.8 min (256 k-points, light settings) and 5.5 min (50 k-points) on 4 vCPUs (Intel Xeon).", "r²SCAN single point (13 atoms, 256 k-points, spin-polarised, light settings): 2.6 min on 16 vCPUs (Intel Xeon).", "r²SCAN relaxation, 7 runs (spin-polarised): from 19 s (13 atoms, 256 k-points, 6 steps) to 82 s (26 atoms, 135 k-points, 6 steps) on 16 vCPUs, summing to 4.6 min.", "r²SCAN single point, 7 runs (13 atoms, 256 k-points, light settings): from 21 s to 66 s (both of those: spin-polarised) on 4 vCPUs (Intel Xeon), summing to 5.0 min.", "r²SCAN single point, 30 runs (spin-polarised): from 13 s (13 atoms, 500 k-points) to 92 s (26 atoms, 128 k-points, light settings) on 16 vCPUs, summing to 19 min.", "r²SCAN single point, with its SCF unconverged (13 atoms, 256 k-points, spin-polarised, light settings): 12 min on 4 vCPUs (Intel Xeon).", "r²SCAN single point with band energies (26 atoms, 240 k-points, bands at 184 k-points, spin-polarised): 4.3 min on 16 vCPUs (Intel Xeon).", "r²SCAN single point with density of states (26 atoms, 54 k-points, 432-point k-mesh for the density of states, spin-polarised): 40 s on 16 vCPUs (AMD EPYC).", "r²SCAN+SOC single point with density of states (26 atoms, 54 k-points, 432-point k-mesh for the density of states): 5.5 min on 16 vCPUs (Intel Xeon).", "Together these used 11 vCPU-hours."]}}